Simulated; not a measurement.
{"formula": "NiC2N2H4S4", "space_group": "P2_1/c", "property": "spin–orbit splittings at the band edges", "method": {"name": "r²SCAN with spin–orbit coupling", "program": "dft", "known_error": "In our tests on 11 semiconductors with no atom heavier than tellurium, r²SCAN's split-off energies were typically 5% under the measured ones (in Carrier and Wei, arXiv:cond-mat/0403409), while its gaps are usually too narrow, and its spin splittings have had only one test against measurement (Sakano et al., arXiv:1205.3005)."}, "notes": ["The bands, and so the gap, were made self-consistent with spin–orbit coupling, with no atom moved.", "The crystal has an inversion, which with time reversal keeps every level twofold, so no band's spins are split.", "Coordinates of k are in the reciprocal axes of the conventional cell."], "caution": "The crystal's structure or ground state is in some doubt; see the notes after the results.", "values": {"r²SCAN_gap_without_the_coupling_eV": 1.55, "r²SCAN_gap_with_the_coupling_eV": 1.53, "valence_top_at": "near k = (0.5, 0.33, 0)", "conduction_bottom_at": "near k = (0.25, 0, −0.17)", "valence_spin_splitting_meV": 0, "valence_spin_splitting_coefficient_α_eV_Å": 0, "conduction_spin_splitting_meV": 0, "conduction_spin_splitting_coefficient_α_eV_Å": 0}, "structure": {"cell": {"a": 8.903, "b": 9.428, "c": 11.218, "beta": 128.76}, "sites": [["Ni", "4e", 0.2153, 0.1058, 0.1727], ["C", "4e", 0.0988, 0.7025, 0.372], ["C", "4e", 0.465, 0.5108, 0.2766], ["N", "4e", 0.2546, 0.7512, 0.895], ["N", "4e", 0.3129, 0.0428, 0.7541], ["H", "4e", 0.2149, 0.1021, 0.6599], ["H", "4e", 0.2655, 0.7447, 0.3103], ["H", "4e", 0.3, 0.0392, 0.8381], ["H", "4e", 0.3513, 0.6892, 0.9874], ["S", "4e", 0.0526, 0.723, 0.4985], ["S", "4e", 0.0844, 0.1116, 0.2857], ["S", "4e", 0.3583, 0.1092, 0.0688], ["S", "4e", 0.4839, 0.5062, 0.8469]], "relaxed_in": "r²SCAN+rVV10", "starting_structure": "a measured one from the Crystallography Open Database"}, "ground_state": {"method": "r²SCAN+rVV10", "program": "dft", "energy_above_hull_meV_per_atom": 132, "magnetic_order": "none"}, "notes_on_the_results": {"notes": ["Without the coupling, neither edge is a threefold level that lies clear of the other bands, so no split-off energy is given.", "The remaining notes are on the crystal's structure and ground state.", "In our tests on crystals of molecules, so narrow a gap in r²SCAN+rVV10 was typically 40 to 50% narrower than HSE06's."]}, "run_times": {"this_property": ["r²SCAN single point, 2 runs (52 atoms): 11 s (16 k-points) and 17 s (60 k-points) on 16 vCPUs (Intel Xeon).", "r²SCAN single point with band energies, 3 runs (52 atoms, 16 k-points): from 19 s (bands at 15 k-points) to 70 s (bands at 69 k-points) on 16 vCPUs (Intel Xeon), summing to 1.9 min.", "r²SCAN+SOC single point with band energies (52 atoms, 16 k-points, with a search for the band edges over many further k-points): 47 s on 16 vCPUs (Intel Xeon).", "Together these used 51 vCPU-minutes."]}}